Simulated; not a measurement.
{"formula": "Na2UF6", "space_group": "Immm", "property": "phonon spectrum", "method": {"name": "harmonic phonons by finite displacements in r²SCAN+U", "program": "The DFT code for the forces and phonopy 4.13 for the interpolation, with our own scripts for the force constants and sums", "known_error": "In our tests of r²SCAN on magnetic insulators, mostly with a U, the highest optical frequency at Γ, without any longitudinal shift, was typically 1% from the measured one and at worst 35% (17 crystals), and the entropy, which lacks the spins' part, up to 22% too low (4)."}, "notes": ["The force constants are from frozen waves at 6 distinct wavevectors, on a superlattice that is at least 8 Å across.", "Its magnetic state has less symmetry than its space group, as has any distortion that comes with it, which can split modes, and where it makes two kinds of one named point, the softer is listed.", "The LO–TO splitting is from Born charges and ε∞ found by perturbation theory with PBEsol+U, on the crystal as relaxed in PBEsol+U, with a U of 4 eV on uranium, so the longitudinal modes and the highest frequency are less sure than the rest.", "The optical frequencies at Γ are without the shift of the longitudinal modes.", "On a superlattice under 10 Å across the displacements may be off by 5% or more, since it has few of the long waves on which they rest.", "The sums over the modes are given whether or not the crystal survives to each temperature, and leave out anharmonicity, thermal expansion and the spins' part.", "An instability between the calculated wavevectors could be missed, as could a weak one to a uniform strain.", "The Debye temperature is that of a Debye spectrum with the same mean frequency, and can lie far from the usual one, which rests on the sound waves.", "The dispersion's lines are in the reciprocal axes of the conventional cell, and run from Γ up to the wave that doubles the primitive cell. A point with * is interpolated, which is least sure for the lowest branches, and can make a real mode imaginary. At ζ = 0 the longitudinal modes have their shift for that direction. On a superlattice under 10 Å across, a low mode with * can be off by half or more, as one was in our test of HfVGe. The moments make some equivalent directions unlike. Each line is only one of those, and its indices don't say which.", "Wavevectors q are in the reciprocal axes of the conventional cell.", "The vibrations are calculated without spin–orbit coupling, which can shift them with such heavy atoms.", "The remaining notes are on the crystal's structure and ground state.", "A real form can lie above another if it is made at high pressure or temperature. DFT can also misrank two forms, as r²SCAN puts rutile above anatase, and hcp Co above bcc.", "The ground state's moments on uranium are the spins alone, without the orbital moments that spin–orbit coupling brings. The real moments on uranium, and their order, may be quite different, or they may vanish.", "In our tests on UO₂, CeO₂ and CeF₃, the gap in r²SCAN+U was about 1 to 3 eV too narrow (against the measured gaps in Chen and Kaltsoyannis, J. Phys. Chem. C 126, 11426, 2022; Lukens et al., Chemical Science, 2023; and Itoh et al., Journal of Luminescence, 2009).", "With spin–orbit coupling a gap in r²SCAN+U is usually too narrow, so it needn't be nearer the real one than the gap without.", "r²SCAN+U can choose the wrong magnetic order, or give one to a crystal that really has none."], "values": {"has_imaginary_modes": false, "highest_frequency_cm-1": 514, "optical_frequencies_at_gamma_cm-1": [106, 117, 118, 128, 158, 168, 173, 176, 176, 190, 198, 221, 225, 228, 247, 269, 270, 340, 345, 356, 369, 382, 399, 498], "highest_longitudinal_frequency_at_gamma_cm-1": 507, "frequencies_at_zone_boundary_cm-1": {"q = (1/2, 0, 1/2)": [35, 59, 83, 94, 105, 138, 142, 150, 151, 169, 170, 177, 185, 199, 228, 229, 242, 266, 271, 307, 310, 354, 365, 380, 394, 432, 513], "q = (0, 0, 1)": [35, 52, 73, 78, 110, 116, 132, 134, 163, 172, 188, 192, 195, 198, 203, 215, 253, 255, 268, 301, 333, 343, 343, 372, 402, 502, 505], "q = (0, 1/2, 1/2)": [45, 49, 79, 108, 117, 132, 145, 154, 171, 178, 190, 198, 204, 205, 206, 227, 231, 250, 252, 310, 337, 340, 348, 374, 424, 465, 487], "q = (1/2, 1/2, 0)": [59, 84, 84, 86, 130, 139, 152, 154, 159, 178, 183, 192, 193, 194, 222, 232, 235, 282, 289, 291, 328, 331, 347, 386, 401, 422, 505]}, "dispersion_cm-1": {"(ζ, 0, 0)": {"ζ = 0": [0, 0, 0, 106, 118, 118, 128, 158, 168, 173, 175, 190, 198, 221, 225, 228, 247, 263, 269, 270, 345, 356, 369, 382, 399, 450, 498], "ζ = 1/2*": [38, 57, 79, 99, 115, 128, 139, 147, 151, 171, 171, 180, 187, 198, 220, 231, 251, 270, 270, 303, 310, 354, 365, 380, 396, 431, 513], "ζ = 1": [35, 52, 73, 78, 110, 116, 132, 134, 163, 172, 188, 192, 195, 198, 203, 215, 253, 255, 268, 301, 333, 343, 343, 372, 402, 502, 505]}, "(0, ζ, 0)": {"ζ = 0": [0, 0, 0, 106, 117, 119, 128, 158, 168, 173, 176, 190, 198, 205, 221, 225, 228, 263, 269, 270, 340, 345, 369, 382, 399, 468, 498], "ζ = 1/2*": [43, 50, 77, 105, 120, 128, 153, 161, 167, 183, 185, 188, 196, 212, 215, 221, 237, 248, 253, 311, 337, 340, 349, 364, 438, 459, 487], "ζ = 1": [35, 52, 73, 78, 110, 116, 132, 134, 163, 172, 188, 192, 195, 198, 203, 215, 253, 255, 268, 301, 333, 343, 343, 372, 402, 502, 505]}, "(0, 0, ζ)": {"ζ = 0": [0, 0, 0, 106, 117, 118, 128, 158, 168, 173, 175, 175, 198, 201, 221, 225, 247, 261, 269, 289, 340, 345, 356, 369, 382, 498, 507], "ζ = 1/2*": [21, 36, 53, 89, 113, 127, 131, 131, 168, 181, 182, 182, 192, 200, 216, 219, 250, 258, 267, 296, 341, 342, 344, 371, 394, 500, 506], "ζ = 1": [35, 52, 73, 78, 110, 116, 132, 134, 163, 172, 188, 192, 195, 198, 203, 215, 253, 255, 268, 301, 333, 343, 343, 372, 402, 502, 505]}}, "density_of_states": {"bin_width_cm-1": 40, "percent_of_modes": [1, 8, 7, 15, 20, 8, 10, 5, 10, 5, 4, 2, 4]}, "mean_frequency_cm-1": 230, "mean_frequency_by_element_cm-1": {"Na": 167, "U": 133, "F": 267}, "debye_temperature_of_the_mean_frequency_K": 441, "widest_gap_cm-1": 0, "zero_point_energy_meV_per_atom": 42.8, "vibrational_free_energy_meV_per_atom": {"50 K": 42, "100 K": 40, "200 K": 25, "298 K": 1, "600 K": -114, "1000 K": -324}, "vibrational_entropy_J_per_K_mol_atoms": {"50 K": 2.4, "100 K": 8.2, "200 K": 19.3, "298 K": 27.7, "600 K": 44.0, "1000 K": 56.5}, "isochoric_heat_capacity_J_per_K_mol_atoms": {"50 K": 4.9, "100 K": 12.2, "200 K": 19.5, "298 K": 22.1, "600 K": 24.2, "1000 K": 24.7}, "isochoric_specific_heat_at_298_K_J_per_g_K": 0.5, "mean_on_site_force_constant_N_per_m": {"Na": 41, "U": 418, "F": 95}, "rms_displacement_along_one_axis_at_298_K_Å": {"Na": 0.129, "U": 0.082, "F": 0.128}, "rms_displacement_along_one_axis_at_0_K_Å": {"Na": 0.069, "U": 0.029, "F": 0.067}, "rms_displacement_by_axis_at_298_K_Å": {"Na": {"a": 0.143, "b": 0.127, "c": 0.114}, "U": {"a": 0.07, "b": 0.09, "c": 0.084}, "F": {"a": 0.133, "b": 0.12, "c": 0.132}}}, "structure": {"cell": {"a": 4.044, "b": 5.514, "c": 11.193}, "sites": [["Na", "4i", 0, 0, 0.3302], ["U", "2a", 0, 0, 0], ["F", "4h", 0, 0.2709, 0.5], ["F", "8l", 0, 0.2468, 0.1552]], "relaxed_in": "r²SCAN+U (U = 1 eV on uranium)", "starting_structure": "a calculated one from the Materials Project"}, "ground_state": {"method": "r²SCAN+U", "program": "dft", "energy_above_hull_meV_per_atom": 12, "magnetic_order": "antiferromagnetic"}, "notes_on_the_results": {"notes": ["The zone's boundary is listed only where a wave doubles the cell. The softest mode there has 93% of its kinetic energy on F. F moves furthest.", "The spectrum has no gap wider than 6 cm⁻¹.", "The forces are those of its calculated antiferromagnetic order at 0 K.", "The remaining notes are on the crystal's structure and ground state.", "The crystal lies 12 meV per atom above another structure of this formula, a measured one (COD 1001038) in space group P3."]}, "run_times": {"this_property": ["r²SCAN+U single point, 76 runs (spin-polarised): from 17 s (18 atoms, 96 k-points) to 8.5 min (36 atoms, 48 k-points) on 16 vCPUs, summing to 3.2 h.", "PBEsol+U single point, 4 runs (18 atoms, spin-polarised): from 15 s (3×3×3 k-mesh, light settings) to 26 s (32 k-points) on 4 vCPUs (Intel Xeon), summing to 74 s.", "PBEsol+U single point (18 atoms, 180 k-points, spin-polarised): 15 s on 16 vCPUs (Intel Xeon).", "PBEsol+U search for the lowest filling of the orbitals, 2 runs (18 atoms, 18 k-points, spin-polarised, light settings): 15 to 73 s each on 4 vCPUs (Intel Xeon).", "PBEsol+U relaxation (18 atoms, 32 k-points, spin-polarised, 6 steps): 30 s on 16 vCPUs (Intel Xeon).", "PBEsol+U single point with band energies, 2 runs (18 atoms, 180 k-points, spin-polarised): 20 s (bands at 31 k-points) and 30 s (bands at 88 k-points) on 16 vCPUs (Intel Xeon).", "PBEsol+U DFPT permittivity and Born charges with their ground state (18 atoms, 32 k-points, spin-polarised): 1.8 min on 16 vCPUs (Intel Xeon).", "phonopy, phonon spectrum and thermal properties from given force constants (9 atoms): 3 s on 4 vCPUs (Intel Xeon).", "phonopy, phonon density of states from given force constants (9 atoms): 2 s on 4 vCPUs (Intel Xeon).", "phonopy, phonon dispersion from given force constants (9 atoms): 2 s on 4 vCPUs (Intel Xeon).", "Together these used 53 vCPU-hours."]}}